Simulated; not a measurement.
{"formula": "HfO2", "space_group": "P2_1/c", "property": "point defect", "of": {"defect": "B on O's site", "site": ["O", "4e", 0.4302, 0.1667, 0.6556]}, "method": {"name": "r²SCAN supercell at one k-point, searched from several starting structures in PBEsol, corrected for its size, and set against HSE06's band edges", "program": "VASP 6.6.1, with our DFT code for the band edges and the permittivity, and pydefect 0.10.1 for the correction", "known_error": "This sort of defect wasn't checked systematically, but donors' levels deeper than 0.1 eV were 0.4 eV from measured ones on average, and anion vacancies' 0.6 eV; formation energies were 0.5 eV off for Schottky and Frenkel pairs, nearly all in halides, and a like calculation of neutral oxygen vacancies was 0.8 eV off."}, "notes": ["The remaining notes are on the crystal's structure and ground state.", "The gap in r²SCAN is typically 20 to 30% too narrow, by our tests."], "caution": "Some of these results are doubtful; see the notes after them.", "structure": {"cell": {"a": 5.115, "b": 5.181, "c": 5.296, "beta": 99.48}, "sites": [["Hf", "4e", 0.2238, 0.0419, 0.2918], ["O", "4e", 0.0519, 0.7424, 0.5216], ["O", "4e", 0.4302, 0.1667, 0.6556]], "relaxed_in": "r²SCAN", "starting_structure": "a measured one from the Crystallography Open Database"}, "values": {"stable_charges": null, "transition_levels": null, "formation_energy_with_fermi_level_at_valence_band_top_eV": null, "formation_energy_with_fermi_level_in_mid_gap_eV": null}, "ground_state": {"method": "r²SCAN", "program": "our DFT code", "energy_above_hull_meV_per_atom": 0, "magnetic_order": "none"}, "notes_on_the_results": {"notes": ["Charges from +3 to −3 were calculated, in a supercell of 72 atoms whose images lie 9.5 Å apart. There, at one mean-value k-point, away from Γ, VASP relaxed 104 defect structures with PBEsol, and then, with r²SCAN, the best at each charge that the defect held. A relaxation stops, often at its first step in the second functional, once it is predicted to gain under 4 meV more in the first or 8 meV in the second, and that gain is counted. One that runs out of steps may have up to 50 meV left. The size correction (after Kumagai and Oba) uses a static permittivity of 15 to 20 by axis. Each of two sites of O had its own search through the charges. The numbers here are for the site O2, on which the defect costs least in r²SCAN, to within 0.05 eV, at a charge of 0.", "The band edges are HSE06's, by our DFT code, 5.7 eV apart. Aligned by the mean electrostatic potential, HSE06's valence-band top lies 0.69 eV below r²SCAN's, and its conduction-band bottom 0.45 eV above r²SCAN's, whose gap is 4.55 eV with the supercell's settings. These values leave out spin–orbit coupling, which hardly changes the ground state's gap. Unless it is said below, a deep level stays put while those edges move, so its depth changes by that edge's shift.", "The defect's levels aren't settled, since at a charge of +3 a run didn't finish or didn't settle.", "The study goes on without counting those runs of the defect, so none of the numbers below is settled. As the Fermi level rises through the gap, the defect's charge goes from +3 to +2, then +1, then 0, then −1, then −2, then −3. (+3/+2) lies 3.52 eV above the valence-band top and 2.17 eV below the conduction-band bottom. (+2/+1) lies 3.58 eV above the valence-band top and 2.11 eV below the conduction-band bottom. (+1/0) lies 4.23 eV above the valence-band top and 1.45 eV below the conduction-band bottom. (0/−1) lies 4.46 eV above the valence-band top and 1.22 eV below the conduction-band bottom. (−1/−2) lies 4.62 eV above the valence-band top and 1.07 eV below the conduction-band bottom. (−2/−3) lies 4.65 eV above the valence-band top and 1.03 eV below the conduction-band bottom.", "At a charge of −3, it has 3 Hf at 2.15 to 2.30 Å, where O had 3 Hf at 2.04 to 2.14 Å, and lies 0.9 Å off the site. At a charge of −2, with one unpaired electron and 64% of the atoms' spin on one B and one Hf, it has 3 Hf at 2.15 to 2.42 Å, where O had 3 Hf at 2.04 to 2.14 Å, and lies 0.9 Å off the site. At a charge of −1, it has 1 O at 1.57 Å and 1 Hf at 2.20 Å, where O had 3 Hf at 2.04 to 2.14 Å (of which 2 Hf are now 2.28 to 2.62 Å away), and lies 1.2 Å off the site. At a charge of 0, with one unpaired electron and 57% of the atoms' spin on one B and one Hf, it has 1 O at 1.50 Å, where O had 3 Hf at 2.04 to 2.14 Å (of which 3 Hf are now 2.33 to 2.66 Å away), and lies 1.2 Å off the site. At a charge of +1, it has 2 O at 1.55 Å, where O had 3 Hf at 2.04 to 2.14 Å (of which 3 Hf are now 2.50 to 2.57 Å away), and lies 1.4 Å off the site.", "Formation energy, not settled: 2.47 eV with the Fermi level in mid-gap (−6.06 eV at the valence-band top and 1.94 eV at the conduction-band bottom), under the conditions of growth that favour the defect most, with chemical potentials, counted from the elements at 0 K, of −1.57 eV for B and −5.67 eV for O, in equilibrium with solid HfB₂ from the Materials Project. Where the energy is below zero, the defect would form until it had moved the Fermi level.", "At a charge of +2 the defect can capture a hole from the valence-band top, which frees 3.52 eV. Its luminescence isn't settled, since its levels aren't, so these numbers are only for information. The atoms then rearrange, by 12.5 amu^½ Å in mass-weighted distance, and give 1.26 eV to phonons, so the emission peaks at 2.26 eV. Of that relaxation, 0.40 eV is the correction for the cell's size, mostly for the ions' polarisation beyond it. The motion and its forces are only those within the cell. An atom moves by 1.5 Å or more, so that distance is too long if a like site lies nearer. By the forces that set off that motion, the phonons' mean energy is 69 meV, and so the Huang–Rhys factor is 18. That makes the band 0.69 eV wide at half its height in the cold, and 0.74 eV at 300 K. The two states' parabolas cross 1.0 eV up, which is the classical barrier to capture without light. Any error in HSE06's gap passes into these energies.", "At a charge of +3 at least one starting structure didn't settle, or rearranged the whole cell, and is left out.", "The levels on the other site are only for information, and are from r²SCAN's energies, counted from HSE06's valence-band top. On O1 it costs 0.24 eV more in mid-gap, and has (+3/+1) at 3.69 eV; (+1/−2) at 4.14 eV; (−2/−3) at 4.37 eV.", "No charge more positive than +3 was calculated, though it may reach one, so a level may be missing, and the formation energy too high. Only the nearest neighbours are listed, so longer bonds may be left out. An element's sites are numbered in the order in which the structure lists them.", "No functional gave this defect settled charges or levels, so there are none to compare. The defect wasn't calculated in DD-RSH-CAM."]}, "run_times": {"this_property": ["Our DFT code, r²SCAN single point (12 atoms, 72 k-points): 15 s on 4 vCPUs (Intel Xeon).", "Our DFT code, HSE06 single point with band energies (12 atoms, 40 k-points, bands at 5 k-points): 63 s on 16 vCPUs (Intel Xeon).", "Our DFT code, r²SCAN single point with band energies (12 atoms, 126 k-points, bands at 4 k-points): 15 s on 4 vCPUs (Intel Xeon).", "Our DFT code, r²SCAN DFPT Γ-point phonons, permittivity and Born charges with their ground state (12 atoms, 72 k-points, further k-points of its own for the field's response): 29 s on 16 vCPUs (Intel Xeon).", "pydefect, finite-size charge corrections, 112 runs: 1 to 3 s each on 4 vCPUs (AMD EPYC), summing to 3.7 min.", "Its runs, timed or not, include those on the perfect crystal, and any on an element, but not those behind its hull of competing phases."]}}